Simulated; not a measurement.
{"title": "Diffusion of Os through CuAl₂, by Al vacancies", "series": ["Guests in CuAl₂, on the Al site", "Os in intermetallic compounds, on a host atom's site"], "method": "Plane-wave PAW DFT in our DFT code, in a neutral periodic cell of the ideal crystal, of fixed size, at 0 K, with no zero-point energy or spin–orbit coupling. The learned potential PET-MAD-S 1.6 proposed starting structures, and gives none of the values. r²SCAN relaxed them with quicker settings: a 2×2×2 k-mesh, a smearing of 0.2 eV, coarser grids, larger cores for a host's late metals, and plane waves that fade out around 390 eV. r²SCAN's energies are single points at those structures, on a 6×6×5 mesh (interpolated from a coarser one) with that cutoff at 570 eV and a search for lower electronic and magnetic states, and are extrapolated from a smearing of 0.1 eV to none. PBEsol, RPBE and optB86b-vdW gave single points on the coarse mesh, with spin only where r²SCAN has moments and with those structures stretched to each one's own lattice, and take r²SCAN's correction for the mesh.", "search": "The potential found 26 forms and tried 97 paths between them. r²SCAN then made 27 relaxations, screened the saddles that could matter by single points, and made 17 climbing-image elastic bands, from bent starts. No saddle's vibrations were calculated. The search allows one vacancy, within 5.6 Å of the guest, and at most one host atom on a wrong site, so it leaves out clusters of vacancies. This is diffusion through the perfect lattice, while in a real film grain boundaries are often much faster.", "definitions": "The migration barrier is the highest saddle of the lowest path found on which the guest can travel without end, over the defect's lowest form. The pair has to travel as a whole, so the vacancy must also get round the guest, or leave it and come back. A binding energy is positive where the two attract. The activation energies are the highest saddle over the lone guest on its site, with and without the cost of making the vacancy, and hold at low temperature while few guests are paired. But where a vacancy costs less than the binding energy, most guests on these sites are paired in equilibrium, so the one with equilibrium vacancies counts from the pair, and equals the migration barrier. Clusters aren't allowed for. A guest that prefers another sort of site has to pay that difference too. A removed host atom goes to a reservoir at either of two limits. Each is where the host meets that pure element (face-centred cubic Cu; face-centred cubic Al) or, if that comes first, where the other element's vacancies cost nothing. Each method has its own limits, which are named as in r²SCAN. These are outer bounds, which ignore antisites, the host's other compounds and any that the guest would form. A relaxation volume is by how much the defect would swell the crystal at a fixed shape (which the bulk modulus also assumes), and directions are on the conventional cell's three axes.", "known_errors": "Against measurements, the main method's activation energies with equilibrium vacancies, taken at a pure element's chemical potential or midway between the two and not at these records' narrower limits, were 51% off on average (2.25 eV, and at worst 101% too high, for Mo in MoSi₂) for 10 cases in TiC, ZrC, NbC, NiAl, MoSi₂, TiSi₂, CoSi₂ and TiN, and 9 were too high. That misses our mark for the values. The other functionals erred alike. The cell's size and the search's limits explain a part. The rest, which wasn't tested, is probably that real samples are off stoichiometry, and diffuse by clusters of defects or along boundaries. So diffusion in a real film may be many decades faster. The barrier wasn't checked apart from the other terms. In tests, a final mesh 1.6 times as dense moved 9 barriers by 0.01 eV on average (0.4% of their size, and 0.03 eV at most), and 21 vacancies' formation energies by 0.03 eV on average (1.4% of their size, and 0.13 eV at most). Cells of twice the size moved 14 barriers by 0.09 eV on average (3.0% of their size, and 0.39 eV at most), and 12 vacancies' formation energies by 0.07 eV on average (2.3% of their size, and 0.29 eV at most). VASP in our DFT code's place moved 7 barriers by 0.01 eV on average (0.3% of their size, and 0.02 eV at most), and 4 vacancies' formation energies by 0.01 eV on average (0.3% of their size, and 0.02 eV at most). The search can miss a lower path or form. Of 53 routes that a test searched again, twice as hard and with other potentials, 4 ended with a saddle or a resting form over 0.1 eV lower, and 2 with one that much higher, by up to 23% of the barrier. Binding energies are less sure in proportion. The denser mesh moved 7 of them by 0.03 eV on average (9% of their size, and 0.06 eV at most), and the larger cells moved 10 by 0.04 eV (10%, and 0.14 eV at most).", "host": {"name": "CuAl₂", "structure": "the θ phase", "space_group": "I4/mcm (140)", "r²SCAN lattice constants, Å": [6.001, 6.001, 4.801], "r²SCAN bulk modulus, GPa": 114, "supercell": "96 sites, at least 12 Å from their images", "formation energy, eV per atom": {"r²SCAN": -0.16, "PBEsol": -0.17, "RPBE": -0.15, "optB86b-vdW": -0.16}, "r²SCAN mean Bader charges, e": {"Cu": -2.1, "Al": 1.05}, "r²SCAN chemical potentials, in eV from the pure elements'": {"Cu-rich": {"Cu": 0.0, "Al": -0.24}, "Al-rich": {"Cu": -0.48, "Al": 0.0}}}, "values": {"migration barrier, eV": {"r²SCAN": 1.22, "PBEsol": 1.11, "RPBE": 0.95, "optB86b-vdW": 1.01}, "vacancy's formation energy, eV": {"against pure Al": {"r²SCAN": 1.33, "PBEsol": 1.5, "RPBE": 1.3, "optB86b-vdW": 1.4}, "Cu-rich": {"r²SCAN": 1.08, "PBEsol": 1.24, "RPBE": 1.07, "optB86b-vdW": 1.16}, "Al-rich": {"r²SCAN": 1.33, "PBEsol": 1.5, "RPBE": 1.3, "optB86b-vdW": 1.4}}, "activation energy with equilibrium vacancies, eV": {"Cu-rich": {"r²SCAN": 2.13, "PBEsol": 2.13, "RPBE": 1.8, "optB86b-vdW": 1.93}, "Al-rich": {"r²SCAN": 2.37, "PBEsol": 2.4, "RPBE": 2.03, "optB86b-vdW": 2.18}}, "binding energy of the lowest pair, eV": {"r²SCAN": 0.17, "PBEsol": 0.22, "RPBE": 0.23, "optB86b-vdW": 0.24}, "activation energy at a fixed concentration of vacancies, eV": {"r²SCAN": 1.04, "PBEsol": 0.9, "RPBE": 0.73, "optB86b-vdW": 0.78}, "r²SCAN binding energy of a pair 4.88 Å apart, partly with the quicker settings, eV": 0.02, "the path's highest hop that moves the guest": {"in which": "the guest moves 2.87 Å and an atom of Al moves 1.01 Å", "its top over the lowest pair, eV": {"r²SCAN": 1.22, "PBEsol": 1.11, "RPBE": 0.95, "optB86b-vdW": 1.01}}, "directions": "That barrier is for travel in all three dimensions.", "agreement": "r²SCAN, PBEsol, RPBE and optB86b-vdW put the migration barrier from 0.95 to 1.22 eV, a spread of 22% of r²SCAN's value."}, "rates": {"about": "Each is log₁₀ of a rate in s⁻¹, as ν exp(−E/kT) with that functional's energy. ν is 1.9 THz, the frequency in a sine-shaped well of the limiting hop's r²SCAN height, length and mass. That leaves out the entropy and the number of equivalent hops, which can add two or more decades, and an error of 0.1 eV is 0.75 decades at 400 °C.", "one pair's passages over the highest saddle": {"100 °C": {"r²SCAN": -4.2, "PBEsol": -2.8, "RPBE": -0.6, "optB86b-vdW": -1.4}, "400 °C": {"r²SCAN": 3.2, "PBEsol": 3.9, "RPBE": 5.1, "optB86b-vdW": 4.7}, "800 °C": {"r²SCAN": 6.6, "PBEsol": 7.0, "RPBE": 7.8, "optB86b-vdW": 7.5}}}, "the lowest form, in r²SCAN": {"form": "The guest is on a site of Al, 0.3 Å from its centre. Empty site: Al (3.1 Å from the guest).", "guest's nearest atoms' distances, Å": {"Al": [2.47, 2.76, 2.76, 2.78, 2.78, 2.83, 2.83, 2.94], "Cu": [2.71, 2.71, 2.75, 2.75]}, "guest's Bader charge, e": -2.6, "guest's Bader volume, Å³": 28.6, "guest's moment, μB": 0.0, "relaxation volume, Å³": -9.0, "atoms around the guest (x y z from it, Å)": "Al -1.70 1.79 0.00; Cu -0.76 -2.31 1.19; Cu -0.76 -2.31 -1.19; Cu 2.37 0.77 1.16; Cu 2.37 0.77 -1.16; Al 0.35 1.77 2.10; Al 0.35 1.77 -2.10; Al 1.22 -1.17 2.20; Al 1.22 -1.17 -2.20; Al -1.58 -0.18 2.33; Al -1.58 -0.18 -2.33; Al -2.68 -1.20 0.00; Al 1.31 -3.19 0.00; Al 3.24 -1.30 0.00"}, "the highest saddle, in r²SCAN": {"on a hop in which": "the guest moves 2.87 Å and an atom of Al moves 1.01 Å", "guest's nearest atoms' distances, Å": {"Al": [2.42, 2.48, 2.59, 2.76, 2.95, 3.09], "Cu": [2.52, 2.75, 2.8]}, "guest's moment, μB": 0.0, "relaxation volume, Å³": -12.0, "atoms around the guest (x y z from it, Å)": "Al -1.56 1.01 1.55; Al 1.90 -0.08 1.60; Cu -0.47 -1.02 -2.26; Al -2.40 -0.06 -0.97; Cu -0.32 -0.92 2.57; Al -0.97 2.39 -0.99; Cu 1.63 -1.93 -1.21; Al 0.68 -2.65 1.09; Al 0.57 2.70 1.40; Cu 2.58 1.90 0.18; Al -2.25 -1.89 1.34; Al -1.25 -2.98 -1.02"}, "path": {"about": "Energies here are r²SCAN's with the quicker settings, over form A, which is the lowest with the final ones. These hops can be repeated without end, and each round advances the guest by 2.4 Å along [0 0 1] on average.", "forms": {"A": {"energy, eV": 0.0, "form": "The guest is on a site of Al, 0.3 Å from its centre. Empty site: Al (3.1 Å from the guest)."}, "B": {"energy, eV": 0.02, "form": "The guest is on a site of Al, 0.3 Å from its centre. Empty site: Al (3.0 Å from the guest)."}, "C": {"energy, eV": 0.41, "form": "The guest is on a site of Al, 0.43 Å from its centre. Empty site: Al (3.2 Å from the guest)."}, "D": {"energy, eV": 0.1, "form": "The guest is on a site of Al, 0.29 Å from its centre. Empty site: Al (3.5 Å from the guest)."}, "E": {"energy, eV": 0.08, "form": "The guest is on a site of Al, 0.64 Å from its centre. Empty or shared sites: Cu (2.9 Å from the guest), Al (3.3 Å from the guest). An atom of Cu (4.0 Å from the guest) stands on a site of Al. An atom of Al (2.5 Å from the guest) lies off the sites, 2.51 Å from an atom of Cu."}, "F": {"energy, eV": 0.28, "form": "The guest is on a site of Cu, 0.07 Å from its centre. Empty or shared site: Al (2.5 Å from the guest). An atom of Cu (2.7 Å from the guest) stands on a site of Al."}, "G": {"energy, eV": 0.28, "form": "The guest is on a site of Cu, 0.02 Å from its centre. Empty or shared site: Al (2.5 Å from the guest). An atom of Cu (2.6 Å from the guest) stands on a site of Al."}}, "hops": [{"from": "A", "to": "B", "in which": "an atom of Al moves 2.08 Å", "top, eV": 0.24}, {"from": "B", "to": "C", "in which": "an atom of Al moves 2.98 Å", "top, eV": 0.96}, {"from": "C", "to": "D", "in which": "an atom of Al moves 2.97 Å", "top, eV": 0.89}, {"from": "D", "to": "E", "in which": "an atom of Cu moves 2.8 Å", "top, eV": 0.81}, {"from": "E", "to": "F", "in which": "the guest moves 2.87 Å and an atom of Al moves 1.01 Å", "top, eV": 1.22}, {"from": "F", "to": "G", "in which": "an atom of Al moves 2.68 Å", "top, eV": 0.69}, {"from": "G", "to": "G", "in which": "an atom of Cu moves 3.26 Å", "top, eV": 1.08}, {"from": "G", "to": "F", "in which": "an atom of Al moves 2.68 Å", "top, eV": 0.69}, {"from": "F", "to": "E", "in which": "the guest moves 2.87 Å and an atom of Al moves 1.01 Å", "top, eV": 1.22}, {"from": "E", "to": "D", "in which": "an atom of Cu moves 2.8 Å", "top, eV": 0.81}, {"from": "D", "to": "C", "in which": "an atom of Al moves 2.97 Å", "top, eV": 0.89}, {"from": "C", "to": "B", "in which": "an atom of Al moves 2.98 Å", "top, eV": 0.96}, {"from": "B", "to": "A", "in which": "an atom of Al moves 2.08 Å", "top, eV": 0.24}]}, "run_times": ["r²SCAN relaxation of the perfect supercell, in our DFT code (96 atoms): 31 s on 16 vCPUs (AMD EPYC).", "r²SCAN single points at the full cutoff, on the fine mesh with a search for lower electronic states, and on the coarse mesh, in our DFT code, 2 runs (95 to 96 atoms): 690 to 895 s each on 16 vCPUs (AMD EPYC, Intel Xeon).", "single points in PBEsol, RPBE, optB86b-vdW, in our DFT code, 2 runs (95 to 96 atoms): 126 to 179 s each on 8 vCPUs (AMD EPYC).", "relaxations of a reference crystal or molecule in each functional, in our DFT code, 8 runs (1 to 6 atoms): 6 to 212 s each on 8 vCPUs (AMD EPYC).", "a search for forms and paths with the learned potential PET-MAD-S 1.6, which only proposes structures (95 atoms): 664 s on 8 vCPUs (AMD EPYC).", "a stretch of the search for the lowest path, which is many r²SCAN relaxations and elastic bands, in our DFT code (95 atoms): 225 s on one H100.", "r²SCAN single points at the full cutoff, on the fine mesh with a search for lower electronic states, and on the coarse mesh, in our DFT code, 7 runs (95 to 96 atoms): 27 to 36 s each on one H100.", "single points in PBEsol, RPBE, optB86b-vdW, in our DFT code, 2 runs (95 to 96 atoms): 10 to 27 s each on one H100.", "a search for single sites' forms with the learned potential PET-MAD-S 1.6, which only proposes structures, 2 runs (95 to 96 atoms): 79 to 171 s each on 4 vCPUs (AMD EPYC, Intel Xeon).", "r²SCAN relaxations of one site, in our DFT code, 2 runs (95 to 96 atoms): 47 to 84 s each on 8 vCPUs (AMD EPYC, Intel Xeon 6975P-C)."]}